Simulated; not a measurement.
{"material": "amorphous Al₅₉Si₂₆Zr₁₅ oxide", "family": "amorphous high-κ oxides", "design": {"base": "Al", "second": "Si", "second_percent": 26, "third": "Zr", "third_percent": 15, "fourth": null, "fourth_percent": 0, "nitrogen": 0}, "nominal_atomic_percent": {"Al": 21.81, "O": 63.03, "Si": 9.61, "Zr": 5.55}, "method": "One cell of this glass, which learned potentials quenched from the melt and DFT then relaxed. One cell's values scatter about the glass's. Springs kept the hot anions from pairing. So fast a quench leaves more disorder than a real glass has, and the composition may really crystallise or unmix. VASP then calculated the cells in r²SCAN+rVV10 at one k-point, without spin. A cell counts as relaxed if no force is over 0.15 eV/Å. A learned potential proposes how the ions follow a strain or a field, and directions in which it slides are pinned. That can leave one cell's modulus a fifth too high. The moduli are Voigt's averages, an upper bound. Neighbours are counted within 1.32 times the cation's usual distance to its three nearest anions, and their means are over the cations. The mean bond length averages each kind of bond's median. The formation energy is from the elements' crystals and molecules, whose runs had their own cutoff and k-meshes, with no correction. The electrons' responses are plain r²SCAN's. The spectrum is of independent electrons on a finer mesh, with the empty bands raised by HSE06's shift. Tauc's line is fitted where α is 30,000 to 200,000 per cm, and no gap is given where it ends well below the cells' lowest transitions. The index is at 633 nm, from ε∞ in a finite field, with that spectrum's dispersion.", "check_against_measurements": {"summary": "Against measurements on dense films and bulk glasses of oxides and oxynitrides, this method's mean error, and its root-mean-square error in a change, were: density 1% low and 5% (45 cases); Young's modulus 18% low and 21% (29 cases); index 1% high and 3% (34 cases); dielectric constant κ 3% low and 37% (76 cases); Tauc gap 13% low and 23% (31 cases, and 1 with no value). Over amorphous materials of all sorts, they were 1% high and 2% for 50 bond lengths, and 1% high and 13% for 53 coordination numbers. No formation energy or thermal conductivity was compared.", "properties": {"density": {"bar": "met", "least_change_taken_as_resolved": "12%"}, "Young's modulus": {"bar": "missed, with an error in a change of 21% (23% among films), against a bar of 11% and 64% for predicting no change", "least_change_taken_as_resolved": "26%"}, "refractive index": {"bar": "missed, with an error in a change of 4.1% among films, against a bar of 3.5% and 19% for predicting no change", "least_change_taken_as_resolved": "7%"}, "dielectric constant κ": {"bar": "missed, with an error in a change of 37% (45% among films), against a bar of 15% and 90% for predicting no change", "least_change_taken_as_resolved": "57%"}, "Tauc gap": {"bar": "missed, with an error in a change of 23%, against a bar of 9% and 39% for predicting no change", "least_change_taken_as_resolved": "26%"}, "mean bond length": {"bar": "missed, with an error in a change of 2.7% among films, against a bar of 2% and 22% for predicting no change", "least_change_taken_as_resolved": "4%"}, "mean coordination number": {"bar": "missed, with an error in a change of 13% (15% among films), against a bar of 10% and 69% for predicting no change", "least_change_taken_as_resolved": "17%"}}}, "atoms_in_the_cell": {"Al": 22, "O": 63, "Si": 10, "Zr": 5}, "density_g_per_cm3": 3.294, "youngs_modulus_gpa": 114.648, "mean_coordination": 4.568, "mean_bond_length_angstrom": 1.821, "formation_energy_ev_per_atom": -3.181, "bulk_modulus_gpa": 96.177, "shear_modulus_gpa": 44.05, "failures": [], "structure_from_the_learned_potential": {"cubic_cell_side_angstrom": 10.563, "positions_angstrom": {"Al": [[4.255, 2.684, 3.011], [6.452, 6.358, 5.312], [1.292, 4.871, 1.429], [3.597, 7.087, 1.652], [7.351, 1.267, 2.244], [8.59, 5.37, 7.005], [5.05, 7.857, 9.564], [7.29, 7.939, 7.713], [8.197, 4.175, 1.287], [7.105, 0.795, 7.865], [3.968, 0.132, 8.639], [0.6, 7.229, 2.847], [4.748, 4.828, 0.949], [8.223, 8.31, 0.052], [10.156, 0.199, 6.392], [0.767, 0.872, 4.232], [1.158, 8.708, 7.933], [2.395, 9.202, 10.221], [2.786, 3.109, 9.698], [10.218, 7.428, 6.07], [6.137, 3.56, 6.634], [1.34, 3.873, 4.168]], "O": [[0.747, 2.419, 3.511], [5.336, 6.487, 1.826], [1.383, 9.931, 0.802], [6.626, 1.857, 6.375], [10.311, 1.168, 1.321], [9.192, 6.975, 10.049], [6.467, 10.201, 4.848], [3.187, 3.873, 3.883], [0.728, 5.515, 9.193], [5.155, 6.054, 9.655], [7.778, 2.488, 1.113], [8.172, 10.353, 2.358], [10.393, 2.298, 9.507], [4.611, 8.958, 8.272], [9.28, 9.698, 10.502], [4.067, 0.501, 6.794], [2.886, 5.745, 5.821], [4.144, 9.549, 2.399], [9.031, 3.869, 7.84], [2.512, 3.878, 8.164], [5.917, 7.456, 6.578], [0.631, 6.526, 1.095], [7.764, 5.376, 2.421], [1.862, 10.223, 3.708], [3.069, 5.421, 1.289], [9.968, 3.937, 1.105], [10.177, 5.582, 6.244], [5.363, 3.601, 2.03], [5.828, 0.844, 1.295], [7.055, 7.36, 3.961], [7.468, 6.068, 8.302], [1.461, 3.582, 5.9], [1.029, 8.049, 9.58], [7.793, 1.916, 9.135], [7.37, 1.948, 3.825], [2.304, 9.812, 8.543], [4.856, 1.696, 4.323], [3.835, 10.402, 10.497], [7.118, 9.704, 7.344], [4.358, 3.511, 10.318], [6.062, 3.836, 8.351], [3.786, 8.751, 4.878], [9.757, 10.553, 4.672], [7.625, 7.917, 1.659], [10.205, 7.634, 4.309], [10.296, 9.171, 7.027], [7.179, 4.85, 5.978], [0.948, 5.288, 3.158], [8.487, 7.3, 6.529], [3.426, 1.547, 1.978], [5.138, 5.578, 4.477], [9.133, 1.211, 7.345], [6.981, 4.536, 10.543], [6.813, 8.236, 9.538], [2.919, 1.629, 8.787], [1.162, 0.983, 6.053], [2.409, 7.753, 2.838], [1.283, 7.331, 6.908], [5.605, 0.988, 8.919], [4.432, 3.607, 6.147], [10.228, 8.885, 2.265], [1.615, 3.247, 0.525], [3.625, 7.921, 0.111]], "Si": [[3.91, 4.79, 5.093], [4.253, 0.305, 1.423], [0.197, 6.74, 10.064], [6.439, 5.195, 9.147], [10.379, 10.071, 1.06], [0.082, 2.534, 0.536], [9.181, 2.427, 8.443], [6.89, 6.714, 2.44], [3.015, 9.178, 3.55], [6.327, 1.261, 4.812]], "Zr": [[5.098, 9.333, 6.235], [1.416, 5.272, 7.172], [6.11, 2.392, 10.321], [8.628, 9.076, 3.656], [2.738, 2.174, 6.828]]}}, "structure_relaxed_by_dft": {"cubic_cell_side_angstrom": 10.564, "positions_angstrom": {"Al": [[4.246, 2.685, 3.017], [6.458, 6.363, 5.311], [1.293, 4.869, 1.435], [3.592, 7.085, 1.65], [7.353, 1.257, 2.242], [8.597, 5.371, 7.0], [5.046, 7.856, 9.568], [7.295, 7.94, 7.714], [8.202, 4.172, 1.292], [7.106, 0.794, 7.865], [3.967, 0.131, 8.642], [0.599, 7.223, 2.845], [4.74, 4.821, 0.96], [8.214, 8.318, 0.047], [10.157, 0.201, 6.393], [0.768, 0.871, 4.233], [1.151, 8.716, 7.937], [2.392, 9.203, 10.224], [2.796, 3.114, 9.697], [10.224, 7.43, 6.07], [6.142, 3.564, 6.631], [1.334, 3.882, 4.18]], "O": [[0.759, 2.422, 3.519], [5.328, 6.49, 1.833], [1.376, 9.934, 0.8], [6.621, 1.856, 6.379], [10.314, 1.168, 1.323], [9.19, 6.989, 10.049], [6.461, 10.198, 4.849], [3.18, 3.875, 3.889], [0.72, 5.507, 9.199], [5.163, 6.053, 9.672], [7.774, 2.487, 1.116], [8.203, 10.361, 2.352], [10.401, 2.296, 9.507], [4.61, 8.957, 8.278], [9.269, 9.707, 10.497], [4.072, 0.5, 6.794], [2.885, 5.75, 5.819], [4.141, 9.551, 2.398], [9.036, 3.876, 7.846], [2.53, 3.884, 8.161], [5.918, 7.449, 6.587], [0.628, 6.52, 1.096], [7.764, 5.386, 2.412], [1.857, 10.217, 3.713], [3.063, 5.421, 1.289], [9.975, 3.936, 1.112], [10.183, 5.582, 6.238], [5.357, 3.606, 2.047], [5.831, 0.838, 1.294], [7.061, 7.363, 3.961], [7.474, 6.07, 8.3], [1.457, 3.59, 5.912], [1.03, 8.05, 9.583], [7.797, 1.918, 9.135], [7.363, 1.945, 3.824], [2.304, 9.816, 8.543], [4.845, 1.693, 4.326], [3.832, 10.401, 10.496], [7.121, 9.704, 7.341], [4.369, 3.512, 10.319], [6.068, 3.837, 8.349], [3.789, 8.745, 4.878], [9.762, 10.555, 4.672], [7.605, 7.927, 1.648], [10.207, 7.642, 4.308], [10.289, 9.171, 7.025], [7.185, 4.853, 5.975], [0.946, 5.294, 3.167], [8.49, 7.299, 6.525], [3.424, 1.552, 1.973], [5.146, 5.585, 4.475], [9.136, 1.217, 7.341], [7.002, 4.529, 10.54], [6.807, 8.234, 9.533], [2.931, 1.634, 8.786], [1.164, 0.985, 6.055], [2.405, 7.752, 2.833], [1.279, 7.334, 6.921], [5.61, 0.98, 8.919], [4.44, 3.613, 6.143], [10.222, 8.865, 2.254], [1.623, 3.249, 0.522], [3.619, 7.919, 0.109]], "Si": [[3.913, 4.797, 5.088], [4.252, 0.307, 1.42], [0.195, 6.74, 10.069], [6.448, 5.195, 9.152], [10.37, 10.07, 1.062], [0.09, 2.532, 0.539], [9.187, 2.429, 8.444], [6.883, 6.721, 2.438], [3.012, 9.171, 3.549], [6.32, 1.258, 4.815]], "Zr": [[5.094, 9.328, 6.246], [1.419, 5.278, 7.178], [6.122, 2.389, 10.318], [8.633, 9.065, 3.656], [2.752, 2.181, 6.829]]}}, "run_times": ["melt and quench on the learned potential PET-MAD-S 1.6 (with VASP's single points, to correct its pressure), 6 runs (100 to 103 atoms): 5,794 to 6,990 s each on 4 vCPUs (AMD EPYC, Intel Xeon).", "r²SCAN+rVV10 relaxation in VASP, 6 runs (100 to 103 atoms): 256 to 338 s each on 16 vCPUs (AMD EPYC, Intel Xeon).", "r²SCAN response to a field in VASP, 4 runs (100 to 103 atoms): 461 to 1,028 s each on 16 vCPUs (AMD EPYC, Intel Xeon).", "r²SCAN+rVV10 force constants in VASP, 4 runs (100 to 103 atoms): 393 to 672 s each on 16 vCPUs (AMD EPYC).", "r²SCAN+rVV10 elastic constants in VASP, 6 runs (100 to 103 atoms): 637 to 1,025 s each on 16 vCPUs (AMD EPYC, Intel Xeon).", "HSE06 levels in VASP, 4 runs (100 to 103 atoms): 137 to 167 s each on 16 vCPUs (AMD EPYC).", "r²SCAN optical spectrum in VASP, 4 runs (100 to 103 atoms): 343 to 718 s each on 16 vCPUs (AMD EPYC, Intel Xeon)."]}